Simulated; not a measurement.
{"formula": "TlIr(PO4)2", "space_group": "C2/m", "property": "relaxed structure and formation energy", "method": {"name": "r²SCAN", "program": "The DFT code, and the DFT code for spin–orbit coupling, in r²SCAN's locally collinear form", "known_error": "On oxides and halides in our tests, it missed measured formation enthalpies by 0.07 eV per atom and volumes by 1% on average. Its competing phases and elements may have used any of our builds. Put on one zero, their energies agreed within 0.13 meV per atom in nine of ten, but about one magnetic run in fifty ended in another state."}, "notes": ["The values with spin–orbit coupling rest on a further run, with no atom moved and the spins started along c. All the others leave it out.", "The hull is built from a list of measured and predicted phases of these elements, in the same method. Most of those were relaxed by a learned potential and then loosely by DFT, which in a few left the potential's cell as it was.", "In our tests the cohesive energies of 22 transition metals missed by 0.4 eV per atom on average, and a compound carries its elements' errors in proportion.", "Without spin–orbit coupling, which lowers free atoms of Tl, Pb, Bi and Po, the cohesive energy is too high.", "A label such as O1 counts that element's sites, in the structure's order.", "The formation energy is relative to hcp Tl, fcc Ir, black P (measured enthalpies usually start from red P or else from white P, which lies higher) and O₂ molecules.", "Our list of phases has no other structure of this formula, so none was compared.", "Its gap is called direct or indirect in the zone of the magnetic cell, which is twice as large as the crystal's primitive cell and folds its bands.", "Its two gaps alone don't show whether spin–orbit coupling has inverted the bands.", "The magnetic orders were compared without spin–orbit coupling, which is strong on Ir, and can change which is lowest.", "r²SCAN can choose the wrong magnetic order, or give one to a crystal that really has none."], "caution": "Some of these results are doubtful; see the notes after them.", "structure": {"cell": {"a": 8.064, "b": 5.2, "c": 8.226, "beta": 95.46}, "sites": [["Tl", "2a", 0, 0, 0], ["Ir", "2c", 0, 0, 0.5], ["P", "4i", 0.3717, 0, 0.6889], ["O", "4i", 0.2417, 0, 0.5363], ["O", "4i", 0.3116, 0, 0.8533], ["O", "8j", 0.0128, 0.2609, 0.3315]], "relaxed_in": "r²SCAN", "before_relaxation": {"source": "a calculated one, made by putting other elements into a structure from the Materials Project or the Crystallography Open Database and relaxing it with the learned potential PET-OMat", "space_group": "C2/m", "cell": {"a": 8.275, "b": 5.233, "c": 8.568, "beta": 93.01}, "sites": [["Tl", "2a", 0, 0, 0], ["Ir", "2c", 0, 0, 0.5], ["P", "4i", 0.3611, 0, 0.6843], ["O", "4i", 0.2359, 0, 0.5412], ["O", "4i", 0.301, 0, 0.8458], ["O", "8j", 0.0245, 0.261, 0.3372]]}}, "values": {"formation_energy_eV_per_atom": -1.695, "energy_above_hull_meV_per_atom": 53, "cohesive_energy_eV_per_atom": 4.92, "band_gap_eV": 0.3, "gap_is_direct": false, "least_direct_gap_eV": 0.39, "density_g_per_cm3": 5.67, "volume_Å3_per_atom": 14.31, "magnetic_order": "antiferromagnetic", "kind_of_order_is_decided_in_this_method": true, "net_moment_μB_per_formula_unit": 0.0, "formation_energy_with_spin_orbit_eV_per_atom": -1.686, "band_gap_with_spin_orbit_eV": 0.22, "dimensions_of_bonding": 3, "is_polar": false, "nearest_neighbours_Å": {"P–O": 1.48, "Ir–O": 1.94, "Tl–O": 2.89}, "neighbours": {"Tl": "10 O (2 at 2.89, 4 at 3.04 and 4 at 3.19 Å)", "Ir": "6 O (2 at 1.94 and 4 at 1.95 Å) [IrO₆ octahedron]", "P": "4 O (1 at 1.48, 1 at 1.56 and 2 at 1.57 Å)", "O1": "1 P at 1.56 Å and 1 Ir at 1.94 Å (P–O–Ir 135°)", "O2": "1 P at 1.48 Å and 3 Tl (1 at 2.89 and 2 at 3.19 Å)", "O3": "1 P at 1.57 Å, 1 Ir at 1.95 Å (P–O–Ir 134°) and 1 Tl at 3.04 Å"}, "lowest_mixture_of_other_formulas": [{"formula": "Tl2P2O7", "space_group": "P-1", "share_of_atoms": 0.458, "formation_energy_eV_per_atom": -1.898, "structure_is_from": "OQMD"}, {"formula": "IrP2O7", "space_group": "P-1", "share_of_atoms": 0.417, "formation_energy_eV_per_atom": -1.822, "structure_is_by_analogy": true}, {"formula": "IrO2", "space_group": "P4_2/mnm", "share_of_atoms": 0.125, "formation_energy_eV_per_atom": -0.949, "structure_is_from": "the Materials Project"}], "energy_above_that_mixture_meV_per_atom": 53}, "notes_on_the_results": {"notes": ["DFT reaches this structure both by itself and after a learned potential has taken the relaxation's first steps. No distortion of lower symmetry was looked for, except any that an order of spins or orbitals brings, so the crystal may be unstable against one.", "Through its 10 O, Tl shares edges with 6 Tl, 2 Ir and 4 P, and corners with 2 P. Through its 6 O, Ir shares edges with 2 Tl, and corners with 6 P. Through its 4 O, P shares edges with 2 Tl, and corners with 1 Tl and 3 Ir.", "In its magnetic order, a distortion strains the crystal by up to 0.2% and shifts atoms by up to 0.01 Å, which is averaged out in the structure that is given.", "Without a U, the gap in r²SCAN of a compound with moments on an open d shell can be several times too narrow.", "The two runs' gaps are 0.22 eV with the coupling and 0.31 eV without it. The gap with the coupling is given as it stands, so its difference from the ground state's own gap includes the change of PAW data. The spins' common axis was held where it started, and another may be lower in energy.", "With spin–orbit coupling, Ir's spin density can point many ways within each atom, and r²SCAN has no unique form for that. The run with it takes the locally collinear form, which follows the spin's direction at each point. The gap and Ir's spin can depend strongly on that choice, and on the code. The projected form, which is the DFT code's default and takes only the spin along one axis, tends to give narrower gaps, and the multicollinear form wider ones. None is known to be the most accurate. We haven't tested this form's energies or densities of states against another code."]}, "run_times": {"relaxation_and_ground_state": ["The learned potential PET-MAD, first guess at the structure, which DFT may not use (12 atoms): 11 s on 4 vCPUs (Intel Xeon).", "r²SCAN single point, 3 runs (12 atoms): from 10 s (180 k-points, light settings) to 11 s (50 k-points, spin-polarised) on 4 vCPUs, summing to 32 s.", "r²SCAN single point, 10 runs (spin-polarised, light settings): from 6 s (12 atoms, 192 k-points) to 24 s (24 atoms, 90 k-points) on 16 vCPUs (Intel Xeon), summing to 2.3 min.", "r²SCAN relaxation, 6 runs (spin-polarised): from 4 s (12 atoms, 96 k-points, 2 steps) to 44 s (12 atoms, 256 k-points, 9 steps) on 16 vCPUs, summing to 2.5 min.", "r²SCAN single point with band energies, 2 runs (24 atoms, 128 k-points, spin-polarised): 19 s (bands at 75 k-points) and 57 s (bands at 214 k-points) on 16 vCPUs.", "r²SCAN single point with band energies (24 atoms, 48 k-points, bands at 15 k-points, spin-polarised): 27 s on 16 vCPUs (Intel Xeon).", "r²SCAN+SOC single point with band energies (24 atoms, 48 k-points, bands at 15 k-points, with a search for the band edges over many further k-points): 2.9 min on 16 vCPUs (Intel Xeon).", "Together these used 2.5 vCPU-hours."]}}